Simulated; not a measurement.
{"formula": "K2S2O5", "space_group": "P2_1/m", "property": "elastic stiffness", "method": {"name": "r²SCAN, from the stresses under strains of about 1% with the atoms relaxed, at 0 K", "program": "dft", "known_error": "In our tests of r²SCAN on semiconductors and insulators without moments, the bulk modulus was typically 6% from the measured one (167 crystals), and the shear modulus 4%, mostly too high (57)."}, "notes": ["The constants are the independent ones, in Voigt's notation, with x along a and y in the plane of a and b.", "The first three moduli are a polycrystal's, as Hill's means of Reuss's and Voigt's bounds, and they give the sound speeds and the Debye temperature. The hydrostatic bulk modulus is a single crystal's, in the limit of zero pressure. The minimum conductivity is Cahill's estimate of what vibrations alone would carry in the same solid fully disordered, at high temperature, and isn't the crystal's.", "An elastically stable crystal can still have unstable vibrations.", "The remaining notes are on the crystal's structure and ground state.", "The gap in r²SCAN is typically 20 to 30% too narrow, by our tests."], "caution": "The crystal's structure or ground state is in some doubt; see the notes after the results.", "values": {"bulk_modulus_GPa": 22.8, "shear_modulus_GPa": 11.5, "young_modulus_GPa": 29.5, "poisson_ratio": 0.28, "elastically_stable": true, "elastic_constants_GPa": {"C11": 42.0, "C12": 25.4, "C13": 13.2, "C22": 46.6, "C23": 12.1, "C33": 33.1, "C44": 7.8, "C55": 9.1, "C66": 24.5, "C15": -3.1, "C25": 0.2, "C35": -7.0, "C46": 0.4}, "density_g_per_cm3": 2.34, "hydrostatic_bulk_modulus_GPa": 20.9, "bulk_modulus_bounds_GPa": [20.9, 24.8], "shear_modulus_bounds_GPa": [10.0, 13.0], "universal_anisotropy_index": 1.7, "bulk_over_shear_modulus": 1.99, "young_moduli_along_x_y_z_GPa": [26.3, 29.5, 23.9], "linear_compressibilities_along_x_y_z_per_TPa": [12.5, 7.26, 28.0], "longitudinal_sound_speed_km_per_s": 4.04, "transverse_sound_speed_km_per_s": 2.22, "mean_sound_speed_km_per_s": 2.47, "debye_temperature_K": 283, "minimum_lattice_thermal_conductivity_W_per_m_K": 0.7}, "measured": ["Measured: density 2.3 g/cm³ (298 K).", "Measured: density 2.34 g/cm³ (K0_1 type)."], "structure": {"cell": {"a": 6.989, "b": 6.154, "c": 7.522, "beta": 102.31}, "sites": [["K", "2e", 0.143, 0.25, 0.1706], ["K", "2e", 0.7144, 0.25, 0.4305], ["S", "2e", 0.1986, 0.25, 0.7384], ["S", "2e", 0.5292, 0.25, 0.8245], ["O", "2e", 0.1471, 0.25, 0.538], ["O", "4f", 0.1334, 0.0512, 0.8176], ["O", "4f", 0.4264, 0.5505, 0.2736]], "relaxed_in": "r²SCAN", "starting_structure": "a measured one from the Crystallography Open Database"}, "ground_state": {"method": "r²SCAN", "program": "dft", "energy_above_hull_meV_per_atom": 104, "magnetic_order": "none"}, "notes_on_the_results": {"notes": ["The remaining notes are on the crystal's structure and ground state.", "Learned potentials relaxed some other structures of this formula and put them higher, and DFT didn't calculate them, so one may still be lower."]}, "run_times": {"this_property": ["r²SCAN relaxation in a fixed cell for the elastic constants, 9 runs (18 atoms, 60 k-points): from 9 s (5 steps) to 27 s (9 steps) on 16 vCPUs, summing to 2.8 min."]}}